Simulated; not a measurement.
{"formula": "CoBe2", "space_group": "Cmcm", "property": "Bader charges", "method": {"name": "r²SCAN, with Bader's analysis of the density", "program": "our DFT code", "known_error": "In our tests on over 100 crystals, our DFT code's and VASP's mean charges of an element differed by 0.01 e in the median, and by about 0.3 e at most, in perchlorates, where our DFT code's match a calculation with all the electrons."}, "notes": ["Sites are numbered by element in the order of the structure's list, and are given only where an element's atoms differ by 0.05 e or more.", "A Bader charge is not an oxidation state: in a salt it's usually smaller, and in an alloy it also counts how the atoms share the space.", "Our own script averages the atoms' charges, and gives any maximum of the density on a bond between two like atoms of a non-metal or metalloid to those atoms.", "Electrons between the atoms, as in an electride, count as an atom's unless the density has a maximum there.", "The remaining notes are on the crystal's structure and ground state.", "r²SCAN puts the magnetic metals Cr, Fe and Co too low in energy beside many of their compounds, so one that has been made can seem unstable, most of all where that element is among its competing phases."], "structure": {"cell": {"a": 2.598, "b": 10.877, "c": 3.507}, "sites": [["Co", "4c", 0, 0.0943, 0.25], ["Be", "4c", 0, 0.4283, 0.25], ["Be", "4c", 0, 0.7605, 0.25]], "relaxed_in": "r²SCAN", "starting_structure": "a calculated one from the Alexandria database"}, "values": {"mean_charges_e": {"Co": -3.01, "Be": 1.5}, "charges_of_unlike_sites_e": {"Be1": 1.54, "Be2": 1.47}, "mean_basin_volumes_Å3": {"Co": 20.4, "Be": 2.2}}, "ground_state": {"method": "r²SCAN", "program": "our DFT code", "energy_above_hull_meV_per_atom": 2, "magnetic_order": "none"}, "run_times": {"this_property": ["Our DFT code, r²SCAN single point with Bader charges (6 atoms, 1,750 k-points): 29 s on 4 vCPUs (Intel Xeon)."]}}